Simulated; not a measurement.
{"formula": "K3Na(SeO4)2", "space_group": "P-3m1", "property": "infrared spectrum", "method": {"name": "r²SCAN, from the harmonic vibrations at Γ and the Born charges", "program": "dft", "known_error": "In our tests of r²SCAN on 200 measured infrared and Raman lines of 41 crystals, half of the frequencies were within 1.6% and nine in ten within 7%, soft ones worst, but no intensity was compared with a measurement."}, "notes": ["By symmetry, the optical modes are 5A1g + 6Eg, seen in Raman spectra alone; 6A2u + 7Eu, seen in infrared spectra alone; and A1u + A2g, seen in neither.", "Only a few kinds of bond are examined in naming a mode's motion, so it may also stretch others.", "The lines are at their harmonic, transverse frequencies. Stability away from Γ wasn't calculated. Intensities are areas, averaged over directions and for a mole of the formula as it's written. A relative one has the largest as 100, and is null where symmetry forbids the line. Brackets give the direction of the field that is absorbed. Only the main shares of the kinetic energy are given.", "The remaining notes are on the crystal's structure and ground state.", "A measured crystal that otherwise matches it is reported with a distortion to a lower symmetry, which the calculated one lacks.", "The gap in r²SCAN is typically 20 to 30% too narrow, by our tests."], "caution": "Some of these results are doubtful; see the notes after them.", "structure": {"cell": {"a": 5.84, "c": 7.478}, "sites": [["K", "1a", 0, 0, 0], ["K", "2d", "1/3", "2/3", 0.3373], ["Na", "1b", 0, 0, 0.5], ["Se", "2d", "1/3", "2/3", 0.778], ["O", "2d", "1/3", "2/3", 0.9956], ["O", "6i", 0.181, 0.819, 0.698]], "relaxed_in": "r²SCAN", "starting_structure": "a calculated one from the Materials Project"}, "values": {"infrared_active_lines": 13, "strongest_line_cm-1": 858, "its_intensity_km_per_mol": 1677, "total_intensity_km_per_mol": 4190, "highest_polar_longitudinal_frequency_cm-1": 963, "lines": [{"frequency_cm-1": 37, "symmetry": "Eu (⊥ c)", "relative_intensity": 4, "raman_active": false, "kinetic_energy": "O 61%, K 37%", "motion": "turns SeO₄ groups"}, {"frequency_cm-1": 58, "symmetry": "Eg", "relative_intensity": null, "raman_active": true, "kinetic_energy": "O 53%, Se 31%, K 16%", "motion": "shifts SeO₄ groups"}, {"frequency_cm-1": 88, "symmetry": "A2g", "relative_intensity": null, "raman_active": false, "kinetic_energy": "O 100%", "motion": "turns SeO₄ groups"}, {"frequency_cm-1": 104, "symmetry": "A1u", "relative_intensity": null, "raman_active": false, "kinetic_energy": "O 100%", "motion": "turns SeO₄ groups"}, {"frequency_cm-1": 106, "symmetry": "Eg", "relative_intensity": null, "raman_active": true, "kinetic_energy": "O 82%", "motion": "turns SeO₄ groups"}, {"frequency_cm-1": 106, "symmetry": "A1g", "relative_intensity": null, "raman_active": true, "kinetic_energy": "Se 45%, K 30%, O 25%", "motion": "shifts SeO₄ groups"}, {"frequency_cm-1": 109, "symmetry": "Eu (⊥ c)", "relative_intensity": 2, "raman_active": false, "kinetic_energy": "K 58%, O 40%"}, {"frequency_cm-1": 125, "symmetry": "Eu (⊥ c)", "relative_intensity": 18, "raman_active": false, "kinetic_energy": "K 73%"}, {"frequency_cm-1": 131, "symmetry": "A2u (∥ c)", "relative_intensity": 2, "raman_active": false, "kinetic_energy": "K 88%"}, {"frequency_cm-1": 132, "symmetry": "Eg", "relative_intensity": null, "raman_active": true, "kinetic_energy": "K 80%"}, {"frequency_cm-1": 164, "symmetry": "A2u (∥ c)", "relative_intensity": 7, "raman_active": false, "kinetic_energy": "K 73%"}, {"frequency_cm-1": 168, "symmetry": "A1g", "relative_intensity": null, "raman_active": true, "kinetic_energy": "K 68%, O 18%"}, {"frequency_cm-1": 193, "symmetry": "Eu (⊥ c)", "relative_intensity": 13, "raman_active": false, "kinetic_energy": "Na 91%"}, {"frequency_cm-1": 215, "symmetry": "A2u (∥ c)", "relative_intensity": 9, "raman_active": false, "kinetic_energy": "Na 80%"}, {"frequency_cm-1": 323, "symmetry": "Eu (⊥ c)", "relative_intensity": 0, "raman_active": false, "kinetic_energy": "O 99%", "motion": "bends SeO₄ groups"}, {"frequency_cm-1": 329, "symmetry": "Eg", "relative_intensity": null, "raman_active": true, "kinetic_energy": "O 99%", "motion": "bends SeO₄ groups"}, {"frequency_cm-1": 396, "symmetry": "Eu (⊥ c)", "relative_intensity": 27, "raman_active": false, "kinetic_energy": "O 72%, Se 27%", "motion": "bends SeO₄ groups"}, {"frequency_cm-1": 401, "symmetry": "A2u (∥ c)", "relative_intensity": 17, "raman_active": false, "kinetic_energy": "O 73%, Se 26%", "motion": "bends SeO₄ groups"}, {"frequency_cm-1": 404, "symmetry": "Eg", "relative_intensity": null, "raman_active": true, "kinetic_energy": "O 76%, Se 24%", "motion": "bends SeO₄ groups"}, {"frequency_cm-1": 433, "symmetry": "A1g", "relative_intensity": null, "raman_active": true, "kinetic_energy": "O 79%, Se 19%", "motion": "bends SeO₄ groups"}, {"frequency_cm-1": 850, "symmetry": "Eg", "relative_intensity": null, "raman_active": true, "kinetic_energy": "O 79%, Se 21%", "motion": "stretches Se–O antisymmetrically"}, {"frequency_cm-1": 851, "symmetry": "A2u (∥ c)", "relative_intensity": 7, "raman_active": false, "kinetic_energy": "O 97%", "motion": "stretches Se–O symmetrically"}, {"frequency_cm-1": 855, "symmetry": "A1g", "relative_intensity": null, "raman_active": true, "kinetic_energy": "O 99%", "motion": "stretches Se–O symmetrically"}, {"frequency_cm-1": 858, "symmetry": "Eu (⊥ c)", "relative_intensity": 100, "raman_active": false, "kinetic_energy": "O 79%, Se 21%", "motion": "stretches Se–O antisymmetrically"}, {"frequency_cm-1": 920, "symmetry": "A2u (∥ c)", "relative_intensity": 45, "raman_active": false, "kinetic_energy": "O 81%, Se 19%", "motion": "stretches Se–O antisymmetrically"}, {"frequency_cm-1": 928, "symmetry": "A1g", "relative_intensity": null, "raman_active": true, "kinetic_energy": "O 78%, Se 22%", "motion": "stretches Se–O antisymmetrically"}]}, "ground_state": {"method": "r²SCAN", "program": "dft", "energy_above_hull_meV_per_atom": 0, "magnetic_order": "none"}, "notes_on_the_results": {"notes": ["The Born charges, as means over directions and each element's atoms, are 1.18 for K, 1.29 for Na, 3.02 for Se and −1.36 for O. A line's dipole needn't follow from the mean Born charges, since their principal values run from −1.99 to −0.94 for O.", "The polar mode at 37 cm⁻¹ is so soft that a small error in the forces would move it far."]}, "run_times": {"this_property": ["r²SCAN DFPT Γ-point phonons, permittivity and Born charges with their ground state (14 atoms, 48 k-points, further k-points of its own for the field's response): 23 s on 16 vCPUs (AMD EPYC)."]}}